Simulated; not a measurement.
{"formula": "Cs2TeI6", "space_group": "Fm-3m", "property": "relaxed structure and ground state", "method": {"name": "RPBE", "program": "dft", "in_general": "The crystal is relaxed with density functional theory in a plane-wave PAW code, using RPBE, a GGA functional, with spin. DFT starts from a learned potential's guess (PET-MAD or PET-OMat) where that lies near the starting structure, and from the starting structure too where the guess goes far. A few collinear magnetic orders are tried wherever a moment survives, and the relaxation keeps the starting symmetry unless such an order lowers it. All this is at 0 K, for perfectly ordered crystals, without zero-point energy, spin–orbit coupling, a Hubbard U or long-range dispersion forces.", "caveats": ["Spin–orbit coupling, which is left out, may narrow this gap. In our tests on 207 iodides, pooled over methods from PBE and r²SCAN to hybrids and G₀W₀, it took 0.2 eV off the gap in the median, and up to 0.5."]}, "values": {"volume_Å3_per_atom": 57.9, "density_g_per_cm3": 3.68, "formation_energy_eV_per_atom": -0.825, "band_gap_eV": 1.76, "least_direct_gap_eV": 1.92, "magnetic_order": "none"}, "structure": {"cell": {"a": 12.774}, "sites": [["Cs", "8c", 0.25, 0.25, 0.25], ["Te", "4a", 0, 0, 0], ["I", "24e", 0.2353, 0, 0]], "relaxed_in": "RPBE", "starting_structure": "a calculated one from the Materials Project", "before_relaxation": {"space_group": "Fm-3m", "cell": {"a": 11.865}, "sites": [["Cs", "8c", 0.25, 0.25, 0.25], ["Te", "4a", 0, 0, 0], ["I", "24e", 0.2493, 0, 0]]}}, "measured": ["Measured at an unlisted temperature: a = 11.700 Å (Manojlovic, Bulletin of the Institute of Nuclear Sciences Boris Kidrich 6, 149, 1956; COD 1534979). The relaxed volume is 30.1% larger. Only the cell is compared, since that entry's coordinates are uncertain."], "notes_on_the_results": {"notes": ["Relaxed Cs₂TeI₆: space group Fm-3m, 9 atoms in the primitive cell, 57.90 Å³ per atom, 3.68 g/cm³", "Neighbours: Cs has 12 I at 4.52 Å [CsI₁₂ cuboctahedron]. Te has 6 I at 3.01 Å [TeI₆ octahedron]. I has 1 Te at 3.01 Å and 4 Cs at 4.52 Å.", "Formation energy: −0.825 eV per atom, from bcc Cs (space group Im-3m), trigonal Te (space group P3_121) and solid I₂ (space group Cmce).", "Magnetism: no moments survive from a start with parallel spins.", "Band gap (RPBE): 1.76 eV, indirect, from Γ to L. The least direct gap is 1.92 eV, at L. Spin–orbit coupling, which is left out, may narrow this gap. In our tests on 207 iodides, pooled over methods from PBE and r²SCAN to hybrids and G₀W₀, it took 0.2 eV off the gap in the median, and up to 0.5."]}, "run_times": {"this_calculation": ["RPBE single point (9 atoms, 3×3×3 k-mesh, spin-polarised): 5 s on 4 vCPUs (Intel Xeon).", "RPBE relaxation, 3 runs (9 atoms): from 25 s (4×4×4 k-mesh, 2 steps) to 31 s (3×3×3 k-mesh, 6 steps) on 4 vCPUs (Intel Xeon), summing to 82 s.", "RPBE single point with band energies, 2 runs (9 atoms, 16 k-points): 9 s (bands at 13 k-points) and 13 s (bands at 22 k-points) on 4 vCPUs (Intel Xeon).", "Together these used 7.3 vCPU-minutes."]}}